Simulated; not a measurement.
{"formula": "BaZnTeO5", "space_group": "C2/c", "property": "band gap", "method": {"name": "HSE06, without phonons or spin–orbit coupling, but for the values that name the coupling", "program": "dft", "known_error": "In our tests on 31 oxides and halides of Zn, Cd, Ga, In, Ge, Sn or Sb, HSE06's gap was nearly always narrower than the measured one, by 0.55 eV on average."}, "notes": ["The change that spin–orbit coupling makes to the gap is from HSE06 made self-consistent with it."], "values": {"band_gap_eV": 3.32, "gap_type": "direct", "valence_top_at": "Γ", "conduction_bottom_at": "Γ", "least_direct_gap_eV": 3.32, "band_gap_with_spin_orbit_eV": 3.32, "least_direct_gap_with_spin_orbit_eV": 3.32}, "structure": {"cell": {"a": 6.968, "b": 9.608, "c": 7.46, "beta": 112.56}, "sites": [["Ba", "4e", 0, 0.337, 0.25], ["Zn", "4e", 0, 0.6939, 0.25], ["Te", "4a", 0, 0, 0], ["O", "4e", 0, 0.0599, 0.25], ["O", "8f", 0.0904, 0.1853, 0.587], ["O", "8f", 0.2153, 0.4384, 0.9203]], "relaxed_in": "r²SCAN", "starting_structure": "a calculated one from the Alexandria database"}, "ground_state": {"method": "r²SCAN", "program": "dft", "energy_above_hull_meV_per_atom": 26, "band_gap_eV": 2.2, "band_gap_with_spin_orbit_eV": 2.2, "magnetic_order": "none"}, "run_times": {"this_property": ["HSE06 single point with band energies (16 atoms, 45 k-points, bands at 6 k-points): 42 s on 16 vCPUs (AMD EPYC).", "HSE06 single point (16 atoms, 18 k-points): 12 s on 16 vCPUs (AMD EPYC).", "HSE06+SOC single point (16 atoms, 18 k-points): 82 s on 16 vCPUs (AMD EPYC).", "Together these used 36 vCPU-minutes."]}}